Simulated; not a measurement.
{"formula": "Nb2NiRuSn2", "space_group": "I-42d", "property": "point defect", "of": {"defect": "In on Sn's site"}, "method": {"name": "HSE06 supercell at one k-point, with the atoms held where r²SCAN left them after a search in PBEsol, and corrected for its size", "program": "VASP 6.6.1, with our DFT code for the band gap and the permittivities, and pydefect 0.10.1 for the correction"}, "notes": ["Charges from +1 to −1 were calculated, in a supercell of 60 atoms whose images lie 11.4 Å apart. There, at one mean-value k-point, away from Γ, VASP relaxed eight defect structures with PBEsol, and then, with r²SCAN, the best at each charge that the defect held. A relaxation stops, often at its first step in the second functional, once it is predicted to gain under 4 meV more in the first or 8 meV in the second, and that gain is counted. One that runs out of steps may have up to 50 meV left. The size correction (after Kumagai and Oba) uses a static permittivity of 35 to 36 by axis.", "This method can miss carriers that trap themselves on low-spin Co in its oxides, so it may miss one on Ni and Ru here, and a shallow level may in truth be deep.", "Only the nearest neighbours are listed, so longer bonds may be left out.", "A shallow level's depth isn't the hybrid's own, since the model takes its mass and permittivity from the study in r²SCAN.", "The remaining notes are on the crystal's structure and ground state.", "In an intermetallic compound, boride, carbide or silicide of a transition metal, the gap in r²SCAN can be too wide as well as too narrow."], "values": {"host_band_gap_eV": 0.57, "stable_charges": [0, -1], "transition_levels": [{"charges": "0/-1", "above_valence_band_eV": 0.0, "below_conduction_band_eV": 0.57, "kind": "shallow acceptor"}]}, "structure": {"cell": {"a": 6.085, "c": 12.134}, "sites": [["Nb", "8d", 0.2532, 0.25, 0.125], ["Ni", "4a", 0, 0, 0], ["Ru", "4b", 0, 0, 0.5], ["Sn", "8d", 0.7626, 0.25, 0.125]], "relaxed_in": "r²SCAN", "starting_structure": "a calculated one from the Open Quantum Materials Database"}, "ground_state": {"method": "r²SCAN", "program": "our DFT code", "energy_above_hull_meV_per_atom": 0, "magnetic_order": "none"}, "notes_on_the_results": {"notes": ["VASP then ran HSE06 on two of the defect's structures and on the perfect cell, with the atoms held. Those are the states that were stable in r²SCAN or might become so, and the hybrid hasn't tested any other charge. The valence-band top is the perfect cell's highest level, moved by r²SCAN's step from its k-point to the true top, and the gap of 0.6 eV is HSE06's by our DFT code. These values leave out spin–orbit coupling, which hardly changes the ground state's gap.", "As the Fermi level rises through the gap, the defect's charge goes from 0 to −1. (0/−1) is shallow: no deeper state of its hole was found, and a hydrogen-like model with a calculated band mass of 0.48 free-electron masses binds it by under 0.01 eV. No positive state was found to be stable in the gap.", "Counting from the valence-band top, the study from r²SCAN's energies, in the same gap, has (0/−1) shallow, under 0.01 eV from the valence-band top by a hydrogen-like model.", "At a charge of −1, it has 2 Ni at 2.62 Å, 2 Ru at 2.71 Å and 6 Nb at 2.96 to 3.10 Å, where Sn had 2 Ni at 2.59 Å, 2 Ru at 2.68 Å and 6 Nb at 2.99 to 3.10 Å."], "on_the_method": {"known_error": "Only two deep acceptors' levels were checked, which were 0.06 and 0.13 eV deeper than measured."}}, "run_times": {"this_property": ["Our DFT code, r²SCAN single point (12 atoms, 75 k-points): 10 s on 4 vCPUs (AMD EPYC).", "Our DFT code, HSE06 single point with band energies (12 atoms, 75 k-points, bands at 5 k-points): 2.4 min on 16 vCPUs (AMD EPYC).", "Our DFT code, r²SCAN single point with band energies (12 atoms, 75 k-points, bands at 4 k-points): 8 s on 4 vCPUs (AMD EPYC).", "Our DFT code, r²SCAN DFPT Γ-point phonons, permittivity and Born charges with their ground state (12 atoms, 200 k-points, further k-points of its own for the field's response): 2.6 min on 16 vCPUs (AMD EPYC).", "pydefect, finite-size charge corrections, 8 runs: 2 s each on 4 vCPUs (AMD EPYC), summing to 16 s.", "Its runs, timed or not, include those on the perfect crystal, and the semilocal search for the defect's structures."]}}